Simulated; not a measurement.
{"series": "Gases in amorphous Al₂SiO₅", "what_changes": "the gas", "about": "These values are gathered from the members' own records, and the series may have further members that aren't given here. A pair of members is compared in the methods that have both. The methods disagree on it if two put it in opposite orders, each by more than any stated margin, and it's otherwise too close to tell if one is within that margin. Signs are counted likewise. A percentage is null where the mean size is within the margin. Agreement between methods doesn't show that they're right.", "quantities": [{"quantity": "the energy of solution at the lowest site, above the free gas, in eV", "methods_and_checks": ["Plane-wave PAW DFT in VASP 6.6.1, at Γ, as medians over up to five periodic amorphous cells of about 100 to 150 atoms, each with one whole, neutral molecule or atom of the gas. The cells were quenched by a learned potential, or built by bond switching with an assumed chemistry, and then relaxed by DFT. A learned potential proposed the sites and paths, with N₂ standing in for O₂ and NO, and r²SCAN+rVV10 converged those that decide. The other methods are single points at its structures, and r²SCAN alone lacks long-range dispersion. There is no zero-point or thermal term. Only the whole gas is followed. One that reacts with a film may be held more tightly, or pass through in another form, which these values leave out. r²SCAN+rVV10's medians, with zero-point energy, were compared with measurements by marks that were set beforehand. For He, Ne, H₂, O₂, Ar and N₂ in plain, melt-quenched amorphous SiO₂ they're 0.07 eV from silica glass's heats of solution on average, and five bind too strongly. That passes the mark of 0.1 eV, but is 64% of their mean size, so it shows little more than that they're small. SiO₂ of ordinary density that was built by bond switching does the same. No other member was checked."], "members": [{"member": "He", "note": "In 5 of 5 cells, r²SCAN+rVV10 gives 0.05, -0.01, -0.04, 0.02 and 0.05. Doubts: the film settled round the gas.", "r²SCAN+rVV10": 0.02, "rev-vdW-DF2": 0.04, "PBE0-D3(BJ)": 0.02, "r²SCAN": 0.07}, {"member": "Ne", "note": "In 5 of 5 cells, r²SCAN+rVV10 gives 0.01, -0.12, -0.15, -0.06 and 0.01. Doubts: the film settled round the gas.", "r²SCAN+rVV10": -0.06, "rev-vdW-DF2": 0.07, "PBE0-D3(BJ)": 0.07, "r²SCAN": 0.06}, {"member": "Ar", "note": "In 5 of 5 cells, r²SCAN+rVV10 gives 0.74, 0.12, -0.23, 0.27 and 0.59. Doubts: the film settled round the gas.", "r²SCAN+rVV10": 0.27, "rev-vdW-DF2": 0.4, "PBE0-D3(BJ)": 0.34, "r²SCAN": 0.54}, {"member": "Kr", "note": "In 5 of 5 cells, r²SCAN+rVV10 gives 1.19, 0.36, -0.22, 0.52 and 1.01. Doubts: the film settled round the gas.", "r²SCAN+rVV10": 0.52, "rev-vdW-DF2": 0.66, "PBE0-D3(BJ)": 0.54, "r²SCAN": 0.86}, {"member": "H₂", "note": "In 5 of 5 cells, r²SCAN+rVV10 gives 0.03, -0.13, -0.20, -0.07 and 0.02. Doubts: the film settled round the gas.", "r²SCAN+rVV10": -0.07, "rev-vdW-DF2": -0.02, "PBE0-D3(BJ)": -0.09, "r²SCAN": 0.04}, {"member": "H₂O", "note": "In 5 of 5 cells, r²SCAN+rVV10 gives -1.04, -1.25, -1.72, -1.49 and -1.26. Doubts: the gas sometimes reacted with the film in the learned potential.", "r²SCAN+rVV10": -1.26, "rev-vdW-DF2": -1.1, "PBE0-D3(BJ)": -1.14, "r²SCAN": -1.0}, {"member": "N₂", "note": "In 5 of 5 cells, r²SCAN+rVV10 gives 0.76, 0.07, -0.38, 0.10 and 0.50. Doubts: the film settled round the gas.", "r²SCAN+rVV10": 0.1, "rev-vdW-DF2": 0.22, "PBE0-D3(BJ)": 0.19, "r²SCAN": 0.4}, {"member": "O₂", "note": "In 5 of 5 cells, r²SCAN+rVV10 gives 0.44, -0.11, -0.31, 0.00 and 0.27. Doubts: the film settled round the gas.", "r²SCAN+rVV10": 0.0, "rev-vdW-DF2": 0.14, "PBE0-D3(BJ)": 0.25, "r²SCAN": 0.28}], "agreement": {"margin": 0.05, "all methods but r²SCAN": {"on_each_member's_sign": {"agree": 4, "disagree": 1, "too_close_to_tell": 3}, "on_each_pair's_order": {"agree": 24, "disagree": 1, "too_close_to_tell": 3}}, "all methods": {"on_each_member's_sign": {"agree": 4, "disagree": 1, "too_close_to_tell": 3}, "on_each_pair's_order": {"agree": 23, "disagree": 1, "too_close_to_tell": 4}}, "rev-vdW-DF2 against r²SCAN+rVV10": {"on_each_member's_sign": {"agree": 4, "disagree": 1, "too_close_to_tell": 3}, "on_each_pair's_order": {"agree": 25, "disagree": 0, "too_close_to_tell": 3}, "mean_difference": 0.111, "mean_absolute_difference_as_percent_of_the_mean_size": 38.7, "mean_absolute_difference_in_changes_between_members_as_percent_of_their_mean_size": 10.2}, "PBE0-D3(BJ) against r²SCAN+rVV10": {"on_each_member's_sign": {"agree": 5, "disagree": 1, "too_close_to_tell": 2}, "on_each_pair's_order": {"agree": 24, "disagree": 1, "too_close_to_tell": 3}, "mean_difference": 0.0825, "mean_absolute_difference_as_percent_of_the_mean_size": 30.4, "mean_absolute_difference_in_changes_between_members_as_percent_of_their_mean_size": 19.5}, "r²SCAN against r²SCAN+rVV10": {"on_each_member's_sign": {"agree": 4, "disagree": 1, "too_close_to_tell": 3}, "on_each_pair's_order": {"agree": 24, "disagree": 0, "too_close_to_tell": 4}, "mean_difference": 0.216, "mean_absolute_difference_as_percent_of_the_mean_size": 75.2, "mean_absolute_difference_in_changes_between_members_as_percent_of_their_mean_size": 23.7}}}, {"quantity": "the barrier to permeation, which is the highest energy on the lowest endless path minus the free gas's, in eV", "methods_and_checks": ["Plane-wave PAW DFT in VASP 6.6.1, at Γ, as medians over up to five periodic amorphous cells of about 100 to 150 atoms, each with one whole, neutral molecule or atom of the gas. The cells were quenched by a learned potential, or built by bond switching with an assumed chemistry, and then relaxed by DFT. A learned potential proposed the sites and paths, with N₂ standing in for O₂ and NO, and r²SCAN+rVV10 converged those that decide. The other methods are single points at its structures, and r²SCAN alone lacks long-range dispersion. There is no zero-point or thermal term. Only the whole gas is followed. One that reacts with a film may be held more tightly, or pass through in another form, which these values leave out. r²SCAN+rVV10's medians, with zero-point energy, were compared with measurements by marks that were set beforehand. Plain, melt-quenched amorphous SiO₂ passes, against silica glass. For He, Ne, H₂, O₂, Ar and N₂ the barriers to diffusion are off by 0.11 eV (14%) on average, and the permeabilities, at 200 to 1,000 °C, by a factor of 5. With Kr too, the permeabilities' activation energies are off by 0.16 eV (19%). Ar's barriers are too high, and O₂'s and N₂'s too low. SiO₂ of ordinary density that was built by bond switching is too open: its permeabilities are about 30 times too high, and their activation energies just miss their mark of 25%. A looser set of four barriers to diffusion, whose real films may differ from these cells, is off by 44%, and misses its mark of 35%. He's in amorphous ZrSiO₄ is within 1%, and water's is too low by under 10% in SiO₂ and by about a quarter in porous SiCOH, but H₂'s in hydrogenated carbon is six times too high. Against membranes that probably have pores or defects, with no mark, the activation energies of He and H₂ in SiC:H are six to eight times too high, and in the most methylated SiCOH, He's is about 20% too high and CO₂'s a third of the measured one. So a deposited film may pass a gas far more easily than these cells do. No other member was checked."], "members": [{"member": "He", "note": "In 5 of 5 cells, r²SCAN+rVV10 gives 0.92, 0.94, 0.84, 0.70 and 1.07. Doubts: the film settled round the gas.", "r²SCAN+rVV10": 0.92, "rev-vdW-DF2": 0.99, "PBE0-D3(BJ)": 0.92, "r²SCAN": 0.98}, {"member": "Ne", "note": "In 5 of 5 cells, r²SCAN+rVV10 gives 1.63, 1.61, 1.00, 1.11 and 1.86. Doubts: the film settled round the gas.", "r²SCAN+rVV10": 1.61, "rev-vdW-DF2": 1.82, "PBE0-D3(BJ)": 1.77, "r²SCAN": 1.74}, {"member": "Ar", "note": "In 5 of 5 cells, r²SCAN+rVV10 gives 4.07, 3.71, 2.92, 2.71 and 2.53. Doubts: the film settled round the gas.", "r²SCAN+rVV10": 2.92, "rev-vdW-DF2": 3.11, "PBE0-D3(BJ)": 2.89, "r²SCAN": 3.18}, {"member": "Kr", "note": "In 5 of 5 cells, r²SCAN+rVV10 gives 5.31, 4.61, 3.31, 3.16 and 3.57. Doubts: the film settled round the gas; a cell's value may be too low.", "r²SCAN+rVV10": 3.57, "rev-vdW-DF2": 3.74, "PBE0-D3(BJ)": 3.43, "r²SCAN": 3.91}, {"member": "H₂", "note": "In 5 of 5 cells, r²SCAN+rVV10 gives 1.29, 1.28, 1.09, 0.86 and 1.31. Doubts: the film settled round the gas.", "r²SCAN+rVV10": 1.28, "rev-vdW-DF2": 1.26, "PBE0-D3(BJ)": 1.2, "r²SCAN": 1.38}, {"member": "H₂O", "note": "In 5 of 5 cells, r²SCAN+rVV10 gives 1.04, 1.47, 0.73, 0.46 and 0.81. Doubts: the gas sometimes reacted with the film in the learned potential; a lower path may have been missed; a cell's value may be too low.", "r²SCAN+rVV10": 0.81, "rev-vdW-DF2": 0.97, "PBE0-D3(BJ)": 0.89, "r²SCAN": 1.05}, {"member": "N₂", "note": "In 5 of 5 cells, r²SCAN+rVV10 gives 3.38, 3.09, 2.47, 2.22 and 2.91. Doubts: a lower path may have been missed; the film settled round the gas.", "r²SCAN+rVV10": 2.91, "rev-vdW-DF2": 3.1, "PBE0-D3(BJ)": 2.89, "r²SCAN": 3.21}, {"member": "O₂", "note": "In 5 of 5 cells, r²SCAN+rVV10 gives 2.52, 2.37, 1.78, 1.65 and 2.46. Doubts: the film settled round the gas.", "r²SCAN+rVV10": 2.37, "rev-vdW-DF2": 2.4, "PBE0-D3(BJ)": 2.6, "r²SCAN": 2.69}], "agreement": {"margin": 0.05, "all methods but r²SCAN": {"on_each_member's_sign": {"agree": 8, "disagree": 0}, "on_each_pair's_order": {"agree": 26, "disagree": 0, "too_close_to_tell": 2}}, "all methods": {"on_each_member's_sign": {"agree": 8, "disagree": 0}, "on_each_pair's_order": {"agree": 26, "disagree": 1, "too_close_to_tell": 1}}, "rev-vdW-DF2 against r²SCAN+rVV10": {"on_each_member's_sign": {"agree": 8, "disagree": 0}, "on_each_pair's_order": {"agree": 26, "disagree": 0, "too_close_to_tell": 2}, "mean_difference": 0.125, "mean_absolute_difference_as_percent_of_the_mean_size": 6.3, "mean_absolute_difference_in_changes_between_members_as_percent_of_their_mean_size": 7.9}, "PBE0-D3(BJ) against r²SCAN+rVV10": {"on_each_member's_sign": {"agree": 8, "disagree": 0}, "on_each_pair's_order": {"agree": 26, "disagree": 0, "too_close_to_tell": 2}, "mean_difference": 0.025, "mean_absolute_difference_as_percent_of_the_mean_size": 4.5, "mean_absolute_difference_in_changes_between_members_as_percent_of_their_mean_size": 11.8}, "r²SCAN against r²SCAN+rVV10": {"on_each_member's_sign": {"agree": 8, "disagree": 0}, "on_each_pair's_order": {"agree": 26, "disagree": 1, "too_close_to_tell": 1}, "mean_difference": 0.219, "mean_absolute_difference_as_percent_of_the_mean_size": 10.7, "mean_absolute_difference_in_changes_between_members_as_percent_of_their_mean_size": 10.3}}}, {"quantity": "the barrier to diffusion, which is the highest energy on the lowest endless path minus the lowest site's, in eV", "methods_and_checks": ["Plane-wave PAW DFT in VASP 6.6.1, at Γ, as medians over up to five periodic amorphous cells of about 100 to 150 atoms, each with one whole, neutral molecule or atom of the gas. The cells were quenched by a learned potential, or built by bond switching with an assumed chemistry, and then relaxed by DFT. A learned potential proposed the sites and paths, with N₂ standing in for O₂ and NO, and r²SCAN+rVV10 converged those that decide. The other methods are single points at its structures, and r²SCAN alone lacks long-range dispersion. There is no zero-point or thermal term. Only the whole gas is followed. One that reacts with a film may be held more tightly, or pass through in another form, which these values leave out. r²SCAN+rVV10's medians, with zero-point energy, were compared with measurements by marks that were set beforehand. Plain, melt-quenched amorphous SiO₂ passes, against silica glass. For He, Ne, H₂, O₂, Ar and N₂ the barriers to diffusion are off by 0.11 eV (14%) on average, and the permeabilities, at 200 to 1,000 °C, by a factor of 5. With Kr too, the permeabilities' activation energies are off by 0.16 eV (19%). Ar's barriers are too high, and O₂'s and N₂'s too low. SiO₂ of ordinary density that was built by bond switching is too open: its permeabilities are about 30 times too high, and their activation energies just miss their mark of 25%. A looser set of four barriers to diffusion, whose real films may differ from these cells, is off by 44%, and misses its mark of 35%. He's in amorphous ZrSiO₄ is within 1%, and water's is too low by under 10% in SiO₂ and by about a quarter in porous SiCOH, but H₂'s in hydrogenated carbon is six times too high. Against membranes that probably have pores or defects, with no mark, the activation energies of He and H₂ in SiC:H are six to eight times too high, and in the most methylated SiCOH, He's is about 20% too high and CO₂'s a third of the measured one. So a deposited film may pass a gas far more easily than these cells do. No other member was checked."], "members": [{"member": "He", "note": "In 5 of 5 cells, r²SCAN+rVV10 gives 0.88, 0.96, 0.88, 0.68 and 1.02. Doubts: the film settled round the gas.", "r²SCAN+rVV10": 0.88, "rev-vdW-DF2": 0.97, "PBE0-D3(BJ)": 0.88, "r²SCAN": 0.89}, {"member": "Ne", "note": "In 5 of 5 cells, r²SCAN+rVV10 gives 1.62, 1.73, 1.15, 1.17 and 1.86. Doubts: the film settled round the gas.", "r²SCAN+rVV10": 1.62, "rev-vdW-DF2": 1.66, "PBE0-D3(BJ)": 1.65, "r²SCAN": 1.62}, {"member": "Ar", "note": "In 5 of 5 cells, r²SCAN+rVV10 gives 3.33, 3.59, 3.15, 2.44 and 1.95. Doubts: the film settled round the gas.", "r²SCAN+rVV10": 3.15, "rev-vdW-DF2": 3.26, "PBE0-D3(BJ)": 3.06, "r²SCAN": 3.16}, {"member": "Kr", "note": "In 5 of 5 cells, r²SCAN+rVV10 gives 4.12, 4.25, 3.53, 2.64 and 2.56. Doubts: the film settled round the gas; a cell's value may be too low.", "r²SCAN+rVV10": 3.53, "rev-vdW-DF2": 3.77, "PBE0-D3(BJ)": 3.31, "r²SCAN": 3.53}, {"member": "H₂", "note": "In 5 of 5 cells, r²SCAN+rVV10 gives 1.27, 1.41, 1.29, 0.93 and 1.29. Doubts: the film settled round the gas.", "r²SCAN+rVV10": 1.29, "rev-vdW-DF2": 1.25, "PBE0-D3(BJ)": 1.25, "r²SCAN": 1.29}, {"member": "H₂O", "note": "In 5 of 5 cells, r²SCAN+rVV10 gives 2.09, 2.72, 2.46, 1.96 and 2.07. Doubts: the gas sometimes reacted with the film in the learned potential; a lower path may have been missed; a cell's value may be too low.", "r²SCAN+rVV10": 2.09, "rev-vdW-DF2": 2.07, "PBE0-D3(BJ)": 2.03, "r²SCAN": 2.09}, {"member": "N₂", "note": "In 5 of 5 cells, r²SCAN+rVV10 gives 2.61, 3.01, 2.85, 2.12 and 2.40. Doubts: a lower path may have been missed; the film settled round the gas.", "r²SCAN+rVV10": 2.61, "rev-vdW-DF2": 2.62, "PBE0-D3(BJ)": 2.71, "r²SCAN": 2.59}, {"member": "O₂", "note": "In 5 of 5 cells, r²SCAN+rVV10 gives 2.07, 2.49, 2.09, 1.66 and 2.19. Doubts: the film settled round the gas.", "r²SCAN+rVV10": 2.09, "rev-vdW-DF2": 2.25, "PBE0-D3(BJ)": 2.15, "r²SCAN": 2.12}], "agreement": {"margin": 0.05, "all methods but r²SCAN": {"on_each_member's_sign": {"agree": 8, "disagree": 0}, "on_each_pair's_order": {"agree": 27, "disagree": 0, "too_close_to_tell": 1}}, "all methods": {"on_each_member's_sign": {"agree": 8, "disagree": 0}, "on_each_pair's_order": {"agree": 27, "disagree": 0, "too_close_to_tell": 1}}, "rev-vdW-DF2 against r²SCAN+rVV10": {"on_each_member's_sign": {"agree": 8, "disagree": 0}, "on_each_pair's_order": {"agree": 27, "disagree": 0, "too_close_to_tell": 1}, "mean_difference": 0.0738, "mean_absolute_difference_as_percent_of_the_mean_size": 4.1, "mean_absolute_difference_in_changes_between_members_as_percent_of_their_mean_size": 10.4}, "PBE0-D3(BJ) against r²SCAN+rVV10": {"on_each_member's_sign": {"agree": 8, "disagree": 0}, "on_each_pair's_order": {"agree": 27, "disagree": 0, "too_close_to_tell": 1}, "mean_difference": -0.0275, "mean_absolute_difference_as_percent_of_the_mean_size": 3.5, "mean_absolute_difference_in_changes_between_members_as_percent_of_their_mean_size": 10.7}, "r²SCAN against r²SCAN+rVV10": {"on_each_member's_sign": {"agree": 8, "disagree": 0}, "on_each_pair's_order": {"agree": 27, "disagree": 0, "too_close_to_tell": 1}, "mean_difference": 0.00375, "mean_absolute_difference_as_percent_of_the_mean_size": 0.4, "mean_absolute_difference_in_changes_between_members_as_percent_of_their_mean_size": 1.4}}}]}